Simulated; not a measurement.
{"formula": "ScCrO4", "space_group": "I4_1/amd", "property": "magnetic ground state among collinear orders", "method": {"name": "r²SCAN", "program": "dft", "known_error": "On oxides and halides that come out as metals without a U in our tests, it told rightly whether a magnet has a net moment or is an antiferromagnet in 25 of 44, and gave moments to 32 of 38 that have no magnetic order. Its competing phases and elements may have used any of our builds. Put on one zero, their energies agreed within 0.13 meV per atom in nine of ten, but about one magnetic run in fifty ended in another state."}, "notes": ["The moments are spins alone, and a site's is that within a sphere whose radius is about 0.4 of its atom's shortest bond.", "The polarisation is averaged over about 0.1 eV.", "Without a U, r²SCAN can turn an insulating oxide or halide with moments into a metal.", "r²SCAN can give a metal moments that are too large, or that the real one lacks, and can choose the wrong order."], "caution": "Some of these results are doubtful; see the notes after them.", "structure": {"origin_choice": 2, "cell": {"a": 6.768, "c": 6.07}, "sites": [["Sc", "4a", 0, 0.75, 0.125], ["Cr", "4b", 0, 0.25, 0.375], ["O", "16h", 0, 0.0591, 0.1962]], "relaxed_in": "r²SCAN", "starting_structure": "a calculated one from the Alexandria database"}, "values": {"magnetic_order": "ferromagnetic", "kind_of_order_is_decided_in_this_method": true, "net_moment_μB_per_formula_unit": 1.0, "magnetisation_T": 0.17, "site_moments_μB": {"Cr": 0.8}, "spin_polarisation_at_fermi_level_percent": 100, "whole_band_gap_of_the_insulating_spin_eV": 2.84, "list_of_orders": [{"order": "parallel spins", "energy_meV_per_magnetic_atom": 0}, {"order": "spins opposed in 1/4 of the Cr–Cr pairs at 3.71 Å, 5/12 at 5.67 Å and half at 6.77 Å", "energy_meV_per_magnetic_atom": 12.0}, {"order": "spins opposed in 1/4 of the Cr–Cr pairs at 3.71 Å, 7/12 at 5.67 Å and none at 6.77 Å", "energy_meV_per_magnetic_atom": 14.0}, {"order": "spins opposed in 1/4 of the Cr–Cr pairs at 3.71 Å, 7/12 at 5.67 Å and half at 6.77 Å", "energy_meV_per_magnetic_atom": 17.1}, {"order": "spins opposed in all of the Cr–Cr pairs at 3.71 Å, 1/3 at 5.67 Å and none at 6.77 Å", "energy_meV_per_magnetic_atom": 33}]}, "ground_state": {"method": "r²SCAN", "program": "dft", "energy_above_hull_meV_per_atom": 52}, "notes_on_the_results": {"notes": ["By their coarse meshes of k-points, the list's energies can be several meV off.", "The crystal's relaxation began in space group Fddd with 12 atoms in the primitive cell, and ended within 0.03 Å of the higher symmetry of space group I4_1/amd.", "This is the lowest state found from 18 collinear starts. The list's distances and energies, per Cr, are from rougher runs with fewer k-points, on the structure relaxed from parallel spins. An order that turns over less often, as with two layers up and two down, or unevenly, as with one spin in four, lies closer to parallel spins, at +10.3 meV per Cr with the full k-points, but isn't counted as the best other state. At least one more order whose period is longer than the shortest in its direction lies closer too, and isn't counted either. The list leaves out further states, from +21 up.", "The Cr ions lie on a symmetry axis and, by a rough count from the net moment, may have their d level partly filled. Uniform strains that split it led to no clearly lower state, but no run started from a Jahn–Teller distortion that alternates from ion to ion. So r²SCAN could have missed a gap that needs such a distortion, or an order of the orbitals or charges.", "It is a half-metal, with its gap in the minority spin."]}}